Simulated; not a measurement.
{"formula": "Ca3Ge4", "space_group": "P6_3/m", "property": "electric field gradients and quadrupole couplings", "method": {"name": "r²SCAN", "program": "dft", "known_error": "In our tests on 74 crystals, 83 quadrupole couplings of various elements lay typically 10% from the measured ones, and within 25% four times in five, though small ones can be far off."}, "notes": ["The gradients are for atoms at rest. Vzz is the tensor's principal value of largest size. A coupling is the size of eQVzz/h, for the isotope's tabulated quadrupole moment Q (Stone, IAEA, INDC(NDS)-0833, 2021). A site's number counts its element's sites in the structure's order."], "caution": "Some of these results are doubtful; see the notes after them.", "values": {"sites": {"Ca1": {"Vzz_1e21_V_per_m2": 1.98, "asymmetry": 0.0, "Vzz_axis": "along c", "isotope": "43Ca", "quadrupole_coupling_size_MHz": 1.95, "highest_NQR_line_MHz": 0.418}, "Ca2": {"Vzz_1e21_V_per_m2": 0.35, "asymmetry": 0.0, "Vzz_axis": "along c", "isotope": "43Ca", "quadrupole_coupling_size_MHz": 0.349, "highest_NQR_line_MHz": 0.075}, "Ca3": {"Vzz_1e21_V_per_m2": -2.78, "asymmetry": 0.0, "Vzz_axis": "along c (towards a neighbouring Ge)", "isotope": "43Ca", "quadrupole_coupling_size_MHz": 2.74, "highest_NQR_line_MHz": 0.588}, "Ca4": {"Vzz_1e21_V_per_m2": -1.14, "asymmetry": 0.82, "Vzz_axis": "at right angles to c", "isotope": "43Ca", "quadrupole_coupling_size_MHz": 1.12, "highest_NQR_line_MHz": 0.223}, "Ge1": {"Vzz_1e21_V_per_m2": -17.1, "asymmetry": 0.0, "isotope": "73Ge", "quadrupole_coupling_size_MHz": 81.0, "highest_NQR_line_MHz": 13.5}, "Ge2": {"Vzz_1e21_V_per_m2": -12.8, "asymmetry": 0.0, "isotope": "73Ge", "quadrupole_coupling_size_MHz": 60.9, "highest_NQR_line_MHz": 10.1}, "Ge3": {"Vzz_1e21_V_per_m2": -11.5, "asymmetry": 0.38, "isotope": "73Ge", "quadrupole_coupling_size_MHz": 54.5, "highest_NQR_line_MHz": 8.97}, "Ge4": {"Vzz_1e21_V_per_m2": -14.6, "asymmetry": 0.58, "isotope": "73Ge", "quadrupole_coupling_size_MHz": 69.1, "highest_NQR_line_MHz": 11.2}}}, "structure": {"cell": {"a": 8.711, "c": 15.166}, "sites": [["Ca", "2a", 0, 0, 0.25], ["Ca", "2b", 0, 0, 0], ["Ca", "2c", "1/3", "2/3", 0.25], ["Ca", "12i", 0.0914, 0.4252, 0.5997], ["Ge", "2d", "2/3", "1/3", 0.25], ["Ge", "4f", "1/3", "2/3", 0.0526], ["Ge", "6h", 0.3697, 0.0563, 0.25], ["Ge", "12i", 0.0897, 0.3462, 0.1049]], "relaxed_in": "r²SCAN", "starting_structure": "a calculated one from the Materials Project"}, "ground_state": {"method": "r²SCAN", "program": "dft", "energy_above_hull_meV_per_atom": 13, "magnetic_order": "none"}, "notes_on_the_results": {"notes": ["Where the asymmetry is near 1, Vzz's sign and axis say little.", "The remaining notes are on the crystal's structure and ground state.", "Learned potentials relaxed some other structures of this formula and put them higher, and DFT didn't calculate them, so one may still be lower.", "In r²SCAN, a gap as narrow as this crystal's is often half the real one, or less."]}, "run_times": {"this_property": ["r²SCAN single point with electric field gradients (42 atoms, 75 k-points): 17 s on 16 vCPUs (AMD EPYC)."]}}